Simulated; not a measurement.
{"formula": "Cs2SbCl6", "space_group": "I4_1/amd", "property": "electric field gradients and quadrupole couplings", "method": {"name": "r²SCAN+rVV10", "program": "dft", "known_error": "In our tests on 74 crystals, 83 quadrupole couplings of various elements lay typically 10% from the measured ones, and within 25% four times in five, though small ones can be far off."}, "notes": ["The gradients are for atoms at rest. Vzz is the tensor's principal value of largest size. A coupling is the size of eQVzz/h, for the isotope's tabulated quadrupole moment Q (Stone, IAEA, INDC(NDS)-0833, 2021). A site's number counts its element's sites in the structure's order.", "Spin–orbit coupling is left out, which can move the gradients at and beside Sb. In our tests it moved some heavy elements' by next to nothing, and Bi's in Bi₂Se₃ by over half."], "caution": "Some of these results are doubtful; see the notes after them.", "structure": {"origin_choice": 2, "cell": {"a": 10.29, "c": 20.729}, "sites": [["Cs", "16f", 0.2354, 0, 0], ["Sb", "4a", 0, 0.75, 0.125], ["Sb", "4b", 0, 0.25, 0.375], ["Cl", "8e", 0, 0.25, 0.2575], ["Cl", "8e", 0, 0.25, 0.7489], ["Cl", "16h", 0, -0.0044, 0.8716], ["Cl", "16h", 0, 0.0136, 0.3759]], "relaxed_in": "r²SCAN+rVV10", "starting_structure": "a calculated one from the Materials Project"}, "values": {"sites": {"Cs": {"Vzz_1e21_V_per_m2": -2.09, "asymmetry": 0.2, "isotope": "133Cs", "quadrupole_coupling_size_MHz": 0.173, "highest_NQR_line_MHz": 0.037}, "Sb1": {"Vzz_1e21_V_per_m2": -0.36, "asymmetry": 0.0, "isotope": "121Sb", "quadrupole_coupling_size_MHz": 4.69, "highest_NQR_line_MHz": 1.41}, "Sb2": {"Vzz_1e21_V_per_m2": 0.3, "asymmetry": 0.0, "isotope": "121Sb", "quadrupole_coupling_size_MHz": 3.94, "highest_NQR_line_MHz": 1.18}, "Cl1": {"Vzz_1e21_V_per_m2": 21.8, "asymmetry": 0.01, "Vzz_axis": "along c (towards a neighbouring Sb)", "isotope": "35Cl", "quadrupole_coupling_size_MHz": 43.0, "highest_NQR_line_MHz": 21.5}, "Cl2": {"Vzz_1e21_V_per_m2": 11.3, "asymmetry": 0.03, "Vzz_axis": "along c (towards a neighbouring Sb)", "isotope": "35Cl", "quadrupole_coupling_size_MHz": 22.3, "highest_NQR_line_MHz": 11.2}, "Cl3": {"Vzz_1e21_V_per_m2": 11.7, "asymmetry": 0.02, "Vzz_axis": "at right angles to c (towards a neighbouring Sb)", "isotope": "35Cl", "quadrupole_coupling_size_MHz": 23.2, "highest_NQR_line_MHz": 11.6}, "Cl4": {"Vzz_1e21_V_per_m2": 21.9, "asymmetry": 0.01, "Vzz_axis": "at right angles to c (towards a neighbouring Sb)", "isotope": "35Cl", "quadrupole_coupling_size_MHz": 43.3, "highest_NQR_line_MHz": 21.7}}}, "ground_state": {"method": "r²SCAN+rVV10", "program": "dft", "energy_above_hull_meV_per_atom": 0, "magnetic_order": "none"}, "notes_on_the_results": {"notes": ["By Löwdin's projections, Cl1's p orbital along the axis of Vzz holds 1.53 electrons, and the two across it 1.90 each on average; Cl3's p orbital along the axis of Vzz holds 1.67 electrons, and the two across it 1.87 each on average; Cl4's p orbital along the axis of Vzz holds 1.53 electrons, and the two across it 1.89 each on average. These counts move charge from anions to cations, so they compare only between sites with like neighbours, and to about 0.03 electron. In our tests such counts followed large changes of a gradient, but not always those of about 10%.", "At Cs, Sb1 and Sb2, a coarser mesh of k-points may change the gradient by up to a quarter, or by 0.04 × 10²¹ V/m² where it is small.", "The remaining notes are on the crystal's structure and ground state.", "The ground state's Fermi level lies about 0.9 eV above a gap of about 0.9 eV, with 4 electrons between them for every 36 atoms, and about 0.3 eV below a gap of about 3.0 eV, with 4 holes between them for every 36 atoms.", "By the formula's charges, its Sb has a partly filled s shell, so in the real crystal those ions may split into two valences and open a gap. In our tests BaBiO₃, SrBiO₃ and BiO₂ were metals with one Bi site, but had gaps in lower forms with two."]}, "run_times": {"this_property": ["r²SCAN+rVV10 single point with electric field gradients, 2 runs (36 atoms): 30 s (75 k-points) and 32 s (5×5×5 k-mesh) on 16 vCPUs (AMD EPYC).", "r²SCAN+rVV10 single point (36 atoms, 5×5×5 k-mesh): 36 s on 16 vCPUs (AMD EPYC).", "Together these used 26 vCPU-minutes."]}}